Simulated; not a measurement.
{"formula": "C13H8I2O", "space_group": "Ccc2", "property": "orbital make-up of the electronic states", "method": {"name": "r²SCAN+rVV10, with Löwdin's projections of the states", "program": "our DFT code", "known_error": "In our tests on 61 crystals, our DFT code and VASP agreed within 0.05 eV on a centre and 1 point on a share nine times in ten, but another choice of orbitals often changes a share by 10 to 60% of itself, and typically moves a centre by 0.1 eV, or by 0.3 for an early metal's d and 0.7 for a metal's p."}, "notes": ["Our DFT code projects the states on free atoms' orbitals, made orthogonal by Löwdin's method, and our own script averages over energy, so counts and shares are approximate.", "A shell's centre is the mean energy of the middle 80% of its filled states, over all its element's atoms, and its marks are the means around their 10% and 90% points. Its count includes its share of the bonds, so a formally empty shell has one too.", "What a shell has below the lowest energy that is counted, as in the 2s bands of N, O and F, is left out, so its count can be short.", "Energies are from the valence-band top, and states are counted down to −12 eV. A shell may have gaps between its marks, so its centre is a mean and needn't be a level. Weight in a distant band can pull a mark far out, and the centre too.", "The shares of the highest filled and the lowest empty state are means over any states that are degenerate with them. Those within 0.3 eV can differ, since a flatter band nearby can outweigh that state.", "The rest of the states lies in shells that aren't named, such as most elements' outer s, or in no orbital, as between the atoms.", "These states are calculated without spin–orbit coupling, which would split I 5p.", "The remaining notes are on the crystal's structure and ground state.", "In a crystal of molecules, the gap in r²SCAN+rVV10 was typically 35 to 45% narrower than by G₀W₀ in our tests.", "With spin–orbit coupling a gap in r²SCAN+rVV10 is usually too narrow, so it needn't be nearer the real one than the gap without."], "values": {"filled_shells": {"C 2p": {"electrons_per_atom": 2.8, "centre_eV": -4.57, "lower_mark_eV": -9.3, "upper_mark_eV": -1.0}, "H 1s": {"electrons_per_atom": 0.7, "centre_eV": -5.66, "lower_mark_eV": -9.8, "upper_mark_eV": -2.9}, "O 2p": {"electrons_per_atom": 4.6, "centre_eV": -3.06, "lower_mark_eV": -6.5, "upper_mark_eV": -0.3}, "I 5p": {"electrons_per_atom": 4.9, "centre_eV": -1.37, "lower_mark_eV": -4.1, "upper_mark_eV": -0.2}}, "shares_within_0.3_eV_of_the_valence_band_top_percent": {"I 5p": 56, "C 2p": 31, "O 2p": 12, "the rest": 1}, "shares_within_0.3_eV_of_the_conduction_band_bottom_percent": {"C 2p": 74, "O 2p": 18, "I 5p": 3, "the rest": 4}, "shares_of_the_highest_filled_state_percent": {"I 5p": 67, "C 2p": 32, "the rest": 1}, "shares_of_the_lowest_empty_state_percent": {"C 2p": 73, "O 2p": 19, "I 5p": 3, "H 1s": 1, "the rest": 4}}, "structure": {"cell": {"a": 7.099, "b": 27.992, "c": 5.971}, "sites": [["C", "4c", 0.25, 0.25, 0], ["C", "8d", 0.1667, 0.1538, 0.4367], ["C", "8d", 0.1759, 0.1984, 0.3363], ["C", "8d", 0.18, 0.3366, 0.0097], ["C", "8d", 0.188, 0.3814, 0.108], ["C", "8d", 0.2355, 0.1143, 0.3222], ["C", "8d", 0.2474, 0.2962, 0.1224], ["H", "8d", 0.106, 0.1501, 0.602], ["H", "8d", 0.1213, 0.3324, 0.8433], ["H", "8d", 0.12, 0.2288, 0.4259], ["H", "8d", 0.1356, 0.4125, 0.0196], ["O", "4c", 0.25, 0.25, 0.7943], ["I", "8d", 0.2252, 0.0475, 0.4815]], "relaxed_in": "r²SCAN+rVV10", "starting_structure": "a measured one from the Crystallography Open Database"}, "ground_state": {"method": "r²SCAN+rVV10", "program": "our DFT code", "energy_above_hull_meV_per_atom": 224, "magnetic_order": "none"}, "notes_on_the_results": {"notes": ["The remaining notes are on the crystal's structure and ground state.", "Its volume ends 6% smaller than in the measured structure from which it began. The calculation leaves out thermal and zero-point expansion."]}, "run_times": {"this_property": ["Our DFT code, r²SCAN+rVV10 single point with density of states (48 atoms, 80 k-points, 640-point k-mesh for the density of states): 5.0 min on 16 vCPUs (Intel Xeon)."]}}